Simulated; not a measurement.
{"capacitor": "A film of polar (Pca2₁) ZrO₂ (111), 6 cation planes thick, at the polar bulk's lattice, between Co(0001) electrodes", "model": "It's a periodic stack at 0 K, which starts as one domain with abrupt, coherent interfaces, though the search may move their outermost anions. One slab of the electrode joins the film's top to the next image's bottom, which shorts the capacitor. The cell's area is 45.7 Å², each plane has 4 of the film's cations, and the electrodes are strained onto it. Unless a change is named, the film starts stoichiometric, with each face ending in a whole plane of O, one for each outermost cation. Its polar axis is at about 55° to its normal. Polarisation is counted from the cubic fluorite's, with every O kept between its two planes of cations.", "method": "Plane-wave PAW DFT in VASP 6.6.1 at 520 eV, with 4 irreducible k-points, Gaussian smearing of 0.15 eV and collinear spin. For each face the learned potential PET-MAD proposed structures, from a basin-hopping search of the registry and the outermost atoms' places, at one orientation of the electrode. Where it found several low ones, they were ranked by three DFT steps each, in a film of 4 cation planes whose middle was held as in the bulk. The whole stack's atoms and its third cell vector were then relaxed in r²SCAN+rVV10, with PET-MAD proposing the steps. Every other method is a single point on that structure. A barrier is the distance from the Fermi level to the film's band edge, extrapolated to its outermost cations along the straight line of the electrostatic potential at its middle's atoms, whose slope is the field. In a polar (001) fluorite that line is fitted with a tail from each face, which falls to 31% a plane, so its field is the one that the middle would have without the faces' distortions. r²SCAN+rVV10's edges are those of a crystal that repeats the film's middle, on a Γ-centred mesh and without spin–orbit coupling. Each other method's edges are those, moved by its difference from r²SCAN+rVV10 in the bulk. r²SCAN+rVV10, PBEsol, LDA and RPBE, whose gaps are too small, are each self-consistent in the whole stack. The values with HSE06's edges keep r²SCAN+rVV10's potential and Fermi level in the stack. The polarisation is the Berry phase of the crystal that repeats the middle, and the displacement field adds the electrons' response to the film's field, by PBEsol's optical permittivity. A layer's offset is null where it lacks a fifth or more of the bulk's anions. A contact is a pair within 1.2 times the sum of its covalent radii, and isn't a bond where anions lie between two metals.", "known_errors": "These ideal interfaces miss our marks against measured ones, which are rough, oxidised and full of defects. Our 52 barriers with HSE06's edges are a mean of 0.6 eV (28%) off, counting three that we couldn't calculate as wholly wrong, and their changes between electrodes 0.47 eV (94%), with 71% of signs right. In GaN the Fermi level always came out too near the valence band, by up to 1.2 eV. In our own tests, HSE06 in the whole stack differed from its edges alone by a mean of 0.15 eV, and by up to 0.7 (25%). An electrode twice as thick moved two stacks' barriers by up to 0.07 eV (3%), and Quantum ESPRESSO matched VASP's PBEsol barriers to a mean of 0.01 eV (under 1%). The barriers' changes on switching also miss our mark. Eight are a mean of 0.7 eV (130%) from measured ones, which is worse than guessing no change. SrRuO₃'s screening length on BaTiO₃ is 2.1 and 3.4 times two measured ones. An electrode twice as thick moved two stacks' changes by 0.05 eV (14 and 10%). Faces of nearly the same energy can have very different barriers, and the search can miss a lower one. Between HfO₂, Hf₀.₅Zr₀.₅O₂ and ZrO₂ on one electrode, beyond the usual shift between those films, 30% of the barriers differed by over 0.25 eV (14% of their mean), and the worst by 2.5 eV, which can reverse the change on switching. So such a difference may come from the face that was found, and not from the film or electrode.", "numerical_checks": "The relaxation took 15 DFT points, and left a largest force of 0.023 eV/Å. A finer k-mesh moves PBEsol's barriers by up to 0.003 eV (0.1% of its gap), and the voltage across the film from 0.023 to 0.025 V (by 11%).", "doubts": ["Some of these results are doubtful; see the notes after them."], "the_film's_bulk": {"lattice": "stress-free", "atoms_in_its_cell": 12, "that_cell's_r²SCAN+rVV10_edges_A": [5.269, 5.059, 5.081], "angles_deg": [90.0, 90.0, 90.0], "gaps_eV": {"r²SCAN+rVV10": 4.39, "PBEsol": 3.83, "LDA": 3.79, "RPBE": 3.93, "TASK": 5.1, "HSE06": 5.53}, "the_polar_phase's_r²SCAN+rVV10_polarisation_across_the_film_uC_per_cm2": 31.7, "its_PBEsol_optical_permittivity": 5.53}, "the_electrodes": {"crystal": "hcp Co", "face": "Co(0001)", "r²SCAN+rVV10_bulk_a_b_c_A": [2.466, 2.466, 4.002], "principal_strains_to_fit_the_film_percent": [-0.5, -3.1], "atomic_planes": 6, "atoms_in_its_first_plane": {"Co": 9}}, "on_switching": {"about": "The downward state is the upward one inverted. Each polarity has its own lowest interfaces, so these include any change in their bonding or registry, which a real electrode may not follow. The effective screening length is ε₀ times the barrier's change over the displacement field's, and is negative where that bonding outweighs the imperfect screening.", "either_electrode": {"electron_barrier_with_the_polarisation_pointing_away_less_towards_it_eV": {"r²SCAN+rVV10": -0.06, "PBEsol": -0.02, "LDA": -0.02, "RPBE": -0.04, "the_methods_agree_in_sign": "too close to tell", "PBEsol_on_a_finer_k-mesh": -0.03}, "r²SCAN+rVV10_effective_screening_length_A": -0.008}}, "polarised_upwards": {"outcome": "It stays polar, with 101% of the bulk's polarisation across its middle.", "between_the_outermost_cation_planes_A": 14.82, "barriers_at_the_bottom_and_top_eV": {"HSE06's edges on r²SCAN+rVV10's line-up": {"for_electrons": [1.79, 1.84], "for_holes": [3.72, 3.66]}, "r²SCAN+rVV10": {"for_electrons": [1.38, 1.43], "for_holes": [2.99, 2.94]}, "PBEsol": {"for_electrons": [1.21, 1.23], "for_holes": [2.59, 2.57]}, "LDA": {"for_electrons": [1.19, 1.2], "for_holes": [2.58, 2.56]}, "RPBE": {"for_electrons": [1.25, 1.29], "for_holes": [2.66, 2.62]}, "PBEsol_on_a_finer_k-mesh": {"for_electrons": [1.21, 1.24], "for_holes": [2.59, 2.57]}}, "upward_field_in_the_film_MV_per_cm": {"r²SCAN+rVV10": 0.4, "PBEsol": 0.2, "LDA": 0.1, "RPBE": 0.3}, "r²SCAN+rVV10_in_the_middle": {"upward_polarisation_of_its_structure_at_no_field_uC_per_cm2": 32.1, "upward_displacement_field_uC_per_cm2": 32.2, "strain_across_the_film_percent": 0.0}, "r²SCAN+rVV10_cation_planes_from_the_bottom": {"height_A": [0.0, 2.96, 5.93, 8.89, 11.86, 14.82], "cations'_offset_above_their_layer's_anions_A": [0.16, 0.17, 0.17, 0.17, 0.17, 0.18], "that_offset_in_the_bulk_A": [0.17, 0.17, 0.17, 0.17, 0.17, 0.17], "states_at_the_Fermi_level_per_eV_and_cation": [0.039, 0.0022, 0.00015, 0.00025, 0.0039, 0.079], "cations'_mean_Bader_charge_e": [2.58, 2.68, 2.68, 2.68, 2.68, 2.51]}, "r²SCAN+rVV10_interfaces": {"bottom": {"outermost_cations_to_the_electrode's_first_plane_A": 2.79, "that_plane's_buckling_A": 0.35, "outermost_non-metals'_heights_beyond_those_cations_A": {"O": [0.57, 0.76, 0.84, 1.29]}, "contacts_from_the_film_to_the_electrode": [{"pair": "O–Co", "per_nm2": 13.1, "shortest_and_mean_A": [1.97, 2.08]}, {"pair": "Zr–Co", "per_nm2": 28.4, "shortest_and_mean_A": [2.92, 3.19]}], "Bader_charge_of_the_electrode's_nearer_half_e_per_nm2": 1.6, "outermost_non-metals'_mean_Bader_charges_e": {"O": -1.29}, "mean_moment_in_the_electrode's_first_plane_muB": 1.83, "search": "PET-MAD relaxed 192 structures, and DFT tried 4. In J/m² over the chosen one they had 0.00, 0.00, 0.06, 0.04 in r²SCAN+rVV10, roughly, and -0.01, 0.00, 0.03, 0.20 on PET-MAD."}, "top": {"outermost_cations_to_the_electrode's_first_plane_A": 2.64, "that_plane's_buckling_A": 0.29, "outermost_non-metals'_heights_beyond_those_cations_A": {"O": [-0.16, 0.44, 0.91, 1.02]}, "contacts_from_the_film_to_the_electrode": [{"pair": "O–Co", "per_nm2": 10.9, "shortest_and_mean_A": [2.02, 2.07]}, {"pair": "Zr–Co", "per_nm2": 35.0, "shortest_and_mean_A": [2.79, 3.17]}], "Bader_charge_of_the_electrode's_nearer_half_e_per_nm2": -0.15, "outermost_non-metals'_mean_Bader_charges_e": {"O": -1.31}, "mean_moment_in_the_electrode's_first_plane_muB": 1.79, "search": "PET-MAD relaxed 192 structures, and DFT tried 4. In J/m² over the chosen one they had 0.00, 0.10, 0.08, 0.10 in r²SCAN+rVV10, roughly, and 0.00, 0.07, 0.08, 0.09 on PET-MAD."}}, "r²SCAN+rVV10_structure": {"formula": "O48Zr24Co54", "cell_A": [[-3.504, 6.256, 0.0], [-7.305, 0.0, 0.0], [2.263, 1.021, 30.357]], "only_these_atoms_are_printed": "those from 0.7 Å inside the outermost cations' planes to 3.7 Å outside", "atoms_x_y_z_A": "Co -10.18 5.62 -2.94; Co -8.93 3.57 -2.92; Co -7.73 5.63 -2.85; Co -2.95 1.45 -2.85; Co -6.53 3.54 -2.77; Co -7.85 1.42 -2.75; Co -5.30 5.61 -2.75; Co -4.03 3.56 -2.70; Co -5.36 1.46 -2.59; O -7.81 4.39 -1.29; O -1.03 1.59 -0.84; O -3.29 4.23 -0.76; O -5.56 1.22 -0.57; O -5.48 5.34 -0.25; Zr -10.77 6.25 -0.14; Zr -3.78 0.02 -0.04; Zr -5.11 3.22 0.02; Zr -8.91 3.25 0.16; O -3.38 2.00 0.54; O -5.00 5.50 14.16; O -8.61 3.51 14.66; Zr -3.14 4.40 14.76; Zr -6.67 4.32 14.78; Zr -1.01 1.34 14.85; Zr -4.83 1.38 14.89; O -6.60 0.19 15.26; O -4.80 3.46 15.73; O -2.87 1.31 15.84; Co -6.72 0.38 17.27; Co -5.50 2.52 17.43; Co -4.25 4.56 17.44; Co -4.26 0.40 17.46; Co -1.84 0.38 17.48; Co -2.94 2.51 17.49; Co -9.04 4.56 17.52; Co -7.84 2.51 17.53; Co -6.69 4.59 17.56"}}, "notes_on_the_results": {"doubts": ["In this stack, the bottom electrode's plane 1, counted from the film, slid over the next by 1.4 Å, out of its crystal's stacking.", "In this stack, the top electrode's plane 1, counted from the film, slid over the next by 1.4 Å, out of its crystal's stacking."]}, "run_times": ["r²SCAN+rVV10 relaxation of the film's bulk crystal in VASP (12 atoms): 715 s on 32 vCPUs (AMD EPYC).", "r²SCAN+rVV10, PBEsol, LDA, RPBE, TASK band edges of the film's bulk crystal in VASP (12 atoms): 106 s on 32 vCPUs (AMD EPYC).", "HSE06 band edges of the film's bulk crystal in VASP (12 atoms): 2,530 s on 32 vCPUs (AMD EPYC).", "r²SCAN+rVV10 Berry phases and PBEsol optical permittivity of the film's bulk crystal in VASP (12 atoms): 964 s on 32 vCPUs (AMD EPYC).", "r²SCAN+rVV10 relaxation of an electrode's bulk crystal in VASP (2 atoms): 324 s on 16 vCPUs (AMD EPYC).", "search for an interface's structure with the learned potential PET-MAD, 2 runs (90 atoms): 387 to 502 s each on 32 vCPUs (AMD EPYC).", "first relaxation of a capacitor with the learned potential PET-MAD, 8 runs (102 to 126 atoms): 18 to 30 s each on 8 vCPUs (AMD EPYC).", "r²SCAN+rVV10 relaxation of a capacitor in VASP, with steps from PET-MAD, 9 runs (102 to 126 atoms): 4,240 to 18,234 s each on 32 vCPUs (AMD EPYC).", "r²SCAN+rVV10 single point of a capacitor in VASP, with Bader charges by critic2 (126 atoms): 5,154 s on 32 vCPUs (AMD EPYC).", "PBEsol, LDA, RPBE single points of a capacitor in VASP (126 atoms): 3,311 s on 32 vCPUs (AMD EPYC).", "PBEsol single point of a capacitor in VASP (126 atoms): 3,752 s on 32 vCPUs (Intel Xeon).", "single points of a capacitor in VASP, with no result: 3,699 s on 32 vCPUs (Intel Xeon).", "r²SCAN+rVV10 band edges and Berry phase of a crystal that repeats the film's middle in VASP (12 atoms): 132 s on 32 vCPUs (Intel Xeon)."]}